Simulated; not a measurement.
{"formula": "Mg13Co", "space_group": "C2/m", "property": "surface energy and work function", "of": {"face": "(1 1 0)", "termination": "Mg, with Mg at 0.17 Å, Mg at 0.33 Å and 2 Mg at 1.23 Å beneath it as cut"}, "method": {"name": "r²SCAN on a slab", "program": "dft", "known_error": "In our r²SCAN tests on four faces of Fe and Ni, work functions were 0.25 to 1.0 eV too low, and Fe's mean surface energy matched measurement; other magnets' are untested."}, "notes": ["The slab was started in the crystal's magnetic order, and no other was tried at the face.", "The surface stress is rough: in our test on one face of a metal, it went from 0.8 to 1.9 N/m with the mesh and the thickness.", "The moments are sizes, for each element's outermost atoms, however deep those lie. Each is within a sphere whose radius is about 0.4 of its atom's shortest bond, so a change in that bond at the face changes the value by that alone.", "The cut breaks 38.2 Mg–Mg (2.96 to 3.72 Å) bonds per nm², for the two new faces together.", "The slab is bare and stoichiometric. A learned potential (PET-OMat) chose its cut and starting positions, from which r²SCAN relaxed it. A reconstruction may have been missed, and no other thickness was tried.", "The remaining notes are on the crystal's structure and ground state.", "r²SCAN puts the magnetic metals Cr, Fe and Co too low in energy beside many of their compounds, so one that has been made can seem unstable, most of all where that element is among its competing phases.", "r²SCAN can give a metal moments that are too large, or that the real one lacks, and can choose the wrong order."], "values": {"surface_energy_J_per_m2": 0.74, "work_function_eV": 3.74, "tensile_surface_stress_averaged_over_directions_N_per_m": 0.9, "outer_atoms_move_out_from_slab_middle_A": {"Mg": 0.14}, "moment_within_spheres_of_topmost_atoms_μB": {"Co": 1.43}, "their_moment_within_spheres_in_the_crystal_μB": {"Co": 1.29}}, "structure": {"cell": {"a": 12.356, "b": 8.732, "c": 5.615, "beta": 102}, "sites": [["Mg", "2a", 0, 0, 0], ["Mg", "4i", 0.2164, 0, 0.3744], ["Mg", "4i", 0.3874, 0, 0.0842], ["Mg", "8j", 0.0763, 0.2871, 0.3142], ["Mg", "8j", 0.1705, 0.1709, 0.806], ["Co", "2c", 0, 0, 0.5]], "relaxed_in": "r²SCAN", "starting_structure": "a calculated one from the Open Quantum Materials Database", "slab": {"atoms": 56, "thickness_A": 14.2, "surface_cell": {"a": 5.62, "b": 15.13, "gamma": 80.2}}}, "ground_state": {"method": "r²SCAN", "program": "dft", "energy_above_hull_meV_per_atom": 51, "magnetic_order": "antiferromagnetic"}, "run_times": {"this_property": ["The learned potential PET-OMat, first guess at the structure, which DFT may not use (28 atoms): 11 s on 4 vCPUs (AMD EPYC).", "The learned potential PET-OMat, screening and relaxations of candidate slabs, 4 runs: from 56 s (at most 96 atoms, 1 face) to 4.3 min (at most 133 atoms, 4 faces) on 16 vCPUs, summing to 10 min.", "r²SCAN relaxation in a fixed cell, 4 runs (spin-polarised, cell with vacuum): from 2.8 min (28 atoms, 35 k-points, 5 steps) to 5.7 min (56 atoms, 15 k-points, 5 steps) on 16 vCPUs (Intel Xeon), summing to 16 min.", "r²SCAN single point, 7 runs (spin-polarised): from 2.8 min (28 atoms, 420 k-points) to 5.4 min (56 atoms, 35 k-points, cell with vacuum) on 16 vCPUs (Intel Xeon), summing to 30 min.", "Together these used 15 vCPU-hours.", "These runs were for 4 cuts of its faces together."]}}